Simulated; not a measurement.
{"formula": "Sc4Zn2InGa", "space_group": "R-3m", "property": "Bader charges", "method": {"name": "r²SCAN, with Bader's analysis of the density", "program": "our DFT code", "known_error": "In our tests on over 100 crystals, our DFT code's and VASP's mean charges of an element differed by 0.01 e in the median, and by about 0.3 e at most, in perchlorates, where our DFT code's match a calculation with all the electrons."}, "notes": ["A Bader charge is not an oxidation state: in a salt it's usually smaller, and in an alloy it also counts how the atoms share the space.", "Our own script averages the atoms' charges, and gives any maximum of the density on a bond between two like atoms of a non-metal or metalloid to those atoms.", "Electrons between the atoms, as in an electride, count as an atom's unless the density has a maximum there."], "values": {"mean_charges_e": {"Sc": 1.4, "Zn": -1.17, "In": -1.48, "Ga": -1.78}, "mean_basin_volumes_Å3": {"Sc": 12.6, "Zn": 23.6, "In": 30.1, "Ga": 27.9}}, "structure": {"cell": {"a": 4.792, "c": 23.459}, "sites": [["Sc", "6c", 0, 0, 0.1293], ["Sc", "6c", 0, 0, 0.3796], ["Zn", "6c", 0, 0, 0.2529], ["In", "3a", 0, 0, 0], ["Ga", "3b", 0, 0, 0.5]], "relaxed_in": "r²SCAN", "starting_structure": "a calculated one from the Alexandria database"}, "ground_state": {"method": "r²SCAN", "program": "our DFT code", "energy_above_hull_meV_per_atom": 12, "magnetic_order": "none"}, "run_times": {"this_property": ["Our DFT code, r²SCAN single point with Bader charges (8 atoms, 784 k-points): 23 s on 4 vCPUs (AMD EPYC)."]}}